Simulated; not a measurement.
{"formula": "C10H6Br4Cl2HgN2", "space_group": "P-4b2", "property": "effective masses", "method": {"name": "r²SCAN+rVV10 without spin–orbit coupling or phonons, as the bare bands' conductivity masses, averaged over each edge's carriers at 300 K", "program": "The DFT code and BoltzTraP2 26.3.1", "known_error": "We have no test on bands as narrow as its holes', whose masses depend strongly on the functional, and whose real carriers often hop as small polarons, while in our tests the electrons' masses of 12 semiconductors were 8% off HSE06's."}, "notes": ["A carrier's mass is the harmonic mean over directions.", "The distance to the next band is the least at one k-point, among the states within 0.1 eV of the edge.", "Spin–orbit coupling on its heavy atoms can change the masses markedly.", "Spin–orbit coupling splits a degenerate valence top, and can make the holes' density-of-states mass lighter.", "The remaining notes are on the crystal's structure and ground state.", "The gap in r²SCAN+rVV10 is typically 20 to 30% too narrow, by our tests."], "values": {"electron_mass_mₑ": 2.2, "electron_masses_by_direction_mₑ": {"in the ab plane": 1.9, "along c": 3.1}, "electron_density_of_states_mass_mₑ": 2.1, "effective_density_of_conduction_states_at_300_K_per_cm3": 7.4e+19, "conduction_bottom_at": "Z", "distance_to_the_next_conduction_band_eV": 0.04, "hole_mass_mₑ": 7.1, "hole_masses_by_direction_mₑ": {"in the ab plane": 32, "along c": 2.8}, "hole_density_of_states_mass_mₑ": 10, "effective_density_of_valence_states_at_300_K_per_cm3": 8.3e+20, "valence_top_at": "X", "distance_to_the_next_valence_band_eV": 0.0}, "structure": {"cell": {"a": 13.995, "c": 3.854}, "sites": [["Hg", "2c", 0, 0.5, 0], ["C", "4g", 0.2399, 0.7399, 0], ["C", "8i", 0.0996, 0.2927, 0.1192], ["C", "8i", 0.1686, 0.2216, 0.1219], ["N", "4g", 0.3798, 0.8798, 0], ["H", "4g", 0.1852, 0.6852, 0], ["H", "8i", 0.0277, 0.281, 0.2148], ["Br", "8i", 0.099, 0.8635, 0.7072], ["Cl", "4h", 0.0947, 0.5947, 0.5]], "relaxed_in": "r²SCAN+rVV10", "starting_structure": "a measured one from the Crystallography Open Database"}, "ground_state": {"method": "r²SCAN+rVV10", "program": "dft", "energy_above_hull_meV_per_atom": 278, "magnetic_order": "none"}, "notes_on_the_results": {"notes": ["Two bands meet at the valence top, to within 5 meV."]}, "run_times": {"this_property": ["r²SCAN+rVV10 single point with band energies, 5 runs (50 atoms, 12 k-points): from 19 s (bands at 18 k-points) to 3.6 min (bands at 320 k-points) on 16 vCPUs (AMD EPYC), summing to 10 min.", "r²SCAN+rVV10 single point with band energies (50 atoms, 12 k-points, bands at 1 k-point): 24 s on 4 vCPUs (AMD EPYC).", "BoltzTraP2, band interpolation and Boltzmann transport (50 atoms, 12 bands, 261 irreducible k-points): 4 s on 4 vCPUs (AMD EPYC).", "Together these used 2.7 vCPU-hours."]}}